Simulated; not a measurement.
{"property": "formation energy and charge levels of a defect in a 2D semiconductor or insulator", "host": "monolayer WS₂ (2H)", "formula": "WS2", "defect": "an adatom of vanadium (V)", "symbol": "V_ad", "series": ["Adatoms on monolayer WS₂, with what is put in changing", "Monolayers with V as an adatom, with the host changing"], "method": "Plane-wave PAW DFT in our DFT code, on a free-standing monolayer that repeats only in its plane, with no symmetry and no vibrations. r²SCAN+rVV10 made 100 rough relaxations in a cell of 48 sites at one k-point, from different sites, remade bonds, random moves and net spins, and from the lowest neutral shapes among 120 relaxations in the learned potential PET-MAD and in another. r²SCAN+rVV10 relaxed the lowest few at each charge in the main cell of 108 sites at Γ, and HSE06, which has no dispersion here, relaxed the lowest few of those, and each charge's shape at the next. r²SCAN+rVV10 also tried HSE06's lowest. rev-vdW-DF2 relaxed only r²SCAN+rVV10's lowest, or failing that HSE06's. Each of these three functionals has its own lattice, which is held. Forces were brought under 0.025 eV/Å. The charges from −2 to +2 were tried. The screened hybrid is a single point on HSE06's structure. It is r²SCAN with a share of exact exchange that follows the sheet's calculated screening, from 7% at short range to 100% at long range. Spin–orbit coupling is only in the values that name it, which are single points with any moment along the normal. Each listed charge's lowest state in the main cell was tested by our DFT code's search for lower electronic states. A charged cell is corrected to a lone defect by our own form of the dielectric-slab correction (after Komsa and others, Phys. Rev. X 4, 031044), with r²SCAN+rVV10's static polarisabilities and the far atoms' potentials.", "lab_check_and_known_error": "This kind missed its lab check for levels, sites and ionisation energies, and passed it for the type of doping. The levels were measured by tunnelling in Mo and W dichalcogenides on substrates, while these sheets are free, and are themselves uncertain by 0.1 to 0.35 eV. With spin–orbit shifts added, HSE06's one-electron levels missed 21 measured depths by 0.30 eV on average (14% of the gap, against a mark of 10%), mostly by being shallower, and ordered 87% of clearly different pairs rightly. Its charge transition levels missed 12 by 0.29 eV (15%), the screened hybrid's by 0.27 (14%), and both ordered only 55% rightly. HSE06 had the measured type of doping in 24 of 26 cases, and the site, shape or spin in 10 of 14, some of them measured on thicker crystals, and two hosts' ionisation energies missed by 3% on average. Before doubtful measurements were set aside those were 25 of 29, 10 of 15 and, for three hosts, 6%. No formation energy was checked against a measurement. In r²SCAN+rVV10, and mostly in Mo and W dichalcogenides, a cell about twice as large moved formation energies and levels by 0.02 eV on average (under 1% of the mean energy or gap), though a shallow carrier's can move by 0.2. In that functional VASP repeated 49 formation energies to 0.02 eV on average (0.7% of their mean size), and 99 levels to under 0.01 eV (0.3% of the gap). In 59 cases from across this kind, a search with three times the starts found an HSE06 state that was over 0.1 eV lower (4% of a typical gap) at 10 of 195 charges, by up to 0.85 eV, though at none in a Mo or W dichalcogenide.", "definitions": "A defect counts as named while its guests stay near their sites and no other atom leaves its own by most of a bond. Other defects of the same atoms, such as swaps, weren't searched in full. Charge transition levels are thermodynamic, between the lowest shapes and spins found at each charge, and include the weakly screened energy of charging a sheet in vacuum. Of the band gaps, only the screened hybrid's and G₀W₀'s have that energy too, so a level just beyond another method's edge (a negative depth) can be inside a free sheet's gap. The screened hybrid's depths can be a few tenths of an eV too large, as its gap is mostly wider than G₀W₀'s and lacks spin–orbit coupling. A substrate or a dielectric would narrow the gap, and make donors and acceptors shallower. A carrier spreads over the cell if its mean weight on the outer half of the atoms is over 60% of that on all. A charge that is only such a carrier isn't counted, and a method that doesn't hold a charge has no value for its levels. A defect that is positive at mid-gap acts as a donor, and one that is negative as an acceptor, while a neutral one may still be a deep trap. There two charges are given where a level lies within 0.1 eV, and a neutral defect's spread carrier counts as given up. The screening length is 2π times the in-plane polarisability. One-electron levels are Kohn–Sham eigenvalues above that method's valence band, aligned by the far atoms with no charge correction. They're among the ten bands on either side of the last filled one, less those that spread over the cell. Without spin or spin–orbit coupling each holds two electrons. HSE06's solid reservoirs have r²SCAN+rVV10's cells, which are scaled to its own minimum unless they hold layers, chains or molecules. In a limit that is rich in one of the host's elements, the monolayer sets the other's, and no further compound is considered. A method in which the monolayer is unstable against its elements has no such limits. Heights count from the bent sheet, and nearest atoms are in Å from the defect's middle, with z along the normal. Moments are Hirshfeld's. A small v is a vacancy.", "notes": ["HSE06 suits metals poorly, so its formation energies that rest on metallic vanadium are less sure, though the levels don't rest on that. In HSE06, r²SCAN+rVV10 and rev-vdW-DF2 that metal has a cohesion of about 3.5, 4.9 and 5.6 eV an atom.", "At the charge -2, HSE06 didn't hold a further electron at the defect.", "In the screened hybrid the charge +2 is stable over less than 0.15 eV, which is within the method's error."], "host_values": {"lattice_constants_Å": {"HSE06": [3.159], "r²SCAN+rVV10": [3.17], "rev-vdW-DF2": [3.173]}, "bonds_in_HSE06_Å": {"W–S": [2.4]}, "band_gap_eV": {"HSE06": 2.36, "screened hybrid": 2.93, "r²SCAN+rVV10": 1.97, "rev-vdW-DF2": 1.86, "r²SCAN+rVV10 with spin–orbit coupling": 1.71, "G₀W₀ from r²SCAN, on HSE06's structure": 2.7}, "valence_band_from_the_vacuum_eV": {"HSE06": -6.11, "screened hybrid": -6.43, "r²SCAN+rVV10": -5.95, "rev-vdW-DF2": -5.93, "r²SCAN+rVV10 with spin–orbit coupling": -5.72}, "static_screening_length_in_r²SCAN+rVV10_Å": 37.7, "formation_energy_eV_per_formula_unit": {"HSE06": -2.74, "r²SCAN+rVV10": -2.55, "rev-vdW-DF2": -2.49}}, "formation_energy_when_neutral_eV": {"from non-magnetic bcc V": {"HSE06": 2.44, "r²SCAN+rVV10": 2.96, "rev-vdW-DF2": 3.34}}, "energy_released_as_the_free_neutral_atom_joins_the_sheet_eV": {"HSE06": 1.08, "r²SCAN+rVV10": 1.95, "rev-vdW-DF2": 2.22}, "charge_with_the_Fermi_level_at_mid_gap": {"HSE06": "+1", "screened hybrid": "+1", "r²SCAN+rVV10": "+1 or 0", "rev-vdW-DF2": "0"}, "charges_stable_within_the_gap": {"HSE06": [1, 0], "screened hybrid": [2, 1, 0]}, "charge_transition_levels": [{"transition": "(+2/+1)", "from_the_vacuum_eV": {"HSE06": -6.29, "screened hybrid": -6.3, "r²SCAN+rVV10": -6.34, "rev-vdW-DF2": -6.56, "r²SCAN+rVV10 with spin–orbit coupling": -6.33}, "above_the_valence_band_eV": {"HSE06": -0.17, "screened hybrid": 0.13, "r²SCAN+rVV10": -0.38, "rev-vdW-DF2": -0.63, "r²SCAN+rVV10 with spin–orbit coupling": -0.6}, "below_the_conduction_band_eV": {"HSE06": 2.54, "screened hybrid": 2.79, "r²SCAN+rVV10": 2.36, "rev-vdW-DF2": 2.49, "r²SCAN+rVV10 with spin–orbit coupling": 2.32}}, {"transition": "(+1/0)", "from_the_vacuum_eV": {"HSE06": -4.55, "screened hybrid": -4.82, "r²SCAN+rVV10": -4.97, "rev-vdW-DF2": -5.26, "r²SCAN+rVV10 with spin–orbit coupling": -4.97}, "above_the_valence_band_eV": {"HSE06": 1.56, "screened hybrid": 1.61, "r²SCAN+rVV10": 0.98, "rev-vdW-DF2": 0.67, "r²SCAN+rVV10 with spin–orbit coupling": 0.75}, "below_the_conduction_band_eV": {"HSE06": 0.8, "screened hybrid": 1.32, "r²SCAN+rVV10": 0.99, "rev-vdW-DF2": 1.19, "r²SCAN+rVV10 with spin–orbit coupling": 0.96}}, {"transition": "(0/-1)", "caution": "Some of these results are doubtful; see the notes after them.", "from_the_vacuum_eV": {"HSE06": -3.28, "screened hybrid": -3.4, "r²SCAN+rVV10": -3.54, "rev-vdW-DF2": -3.7, "r²SCAN+rVV10 with spin–orbit coupling": -3.57}, "above_the_valence_band_eV": {"HSE06": 2.83, "screened hybrid": 3.03, "r²SCAN+rVV10": 2.42, "rev-vdW-DF2": 2.23, "r²SCAN+rVV10 with spin–orbit coupling": 2.15}, "below_the_conduction_band_eV": {"HSE06": -0.47, "screened hybrid": -0.1, "r²SCAN+rVV10": -0.44, "rev-vdW-DF2": -0.37, "r²SCAN+rVV10 with spin–orbit coupling": -0.44}, "notes_on_the_results": {"caution": ["At the charge -1 the carrier is lower when spread over the cell in HSE06 and r²SCAN+rVV10, where a higher state that holds it is counted."]}}], "agreement_of_the_methods": "HSE06, r²SCAN+rVV10 and rev-vdW-DF2 agree on the sign of the formation energy from the elements, and span 0.90 eV, or 27% of the largest. HSE06, screened hybrid, r²SCAN+rVV10 and rev-vdW-DF2 disagree on its charge at mid-gap, though a level lies close to there. From the vacuum, the 4 functionals' (+2/+1) levels span 0.27 eV, or 11% of HSE06's gap. From the vacuum, the 4 functionals' (+1/0) levels span 0.71 eV, or 30% of HSE06's gap. From the vacuum, the 4 functionals' (0/-1) levels span 0.42 eV, or 18% of HSE06's gap.", "states": [{"charge": 2, "method": "HSE06", "net_spin_μB": 3, "structure": "One V lies 1.54 Å beyond the sheet's outer plane of atoms, in line with a site of W along the normal, with 3 S at 2.41 Å and 1 W at 3.12 Å.", "largest_moments_μB": ["V 2.82"], "Bader_charges_e": ["V +1.35"], "one_electron_levels_in_the_gap_eV": {"HSE06": ["1.21 (×2): up, empty, 67% on V, 17% on S, 16% on W", "1.64: up, empty, 47% on V, 28% on S, 25% on W", "2.01 (×3): down, empty, 37% on W, 34% on S, 30% on V", "2.17 (×2): down, empty, 37% on W, 34% on S, 29% on V"], "r²SCAN+rVV10 with spin–orbit coupling": ["0.38 (×2): empty", "1.08: empty", "1.14: empty", "1.23: empty", "1.35: empty", "1.38: empty", "1.47: empty", "1.68: empty"]}, "charge_correction_eV": 3.65, "nearest_atoms": ["V 0.00 0.00 3.13", "S -1.60 -0.92 1.59", "S 1.60 -0.92 1.59", "S 0.00 1.85 1.59", "W 0.00 0.00 0.01"]}, {"charge": 1, "method": "HSE06", "net_spin_μB": 4, "structure": "One V lies 1.56 Å beyond the sheet's outer plane of atoms, in line with a site of W along the normal, with 3 S at 2.42 (×2) and 2.45 Å and 1 W at 3.11 Å.", "largest_moments_μB": ["V 3.40", "S 0.09", "S 0.09", "S 0.07", "W 0.05", "W 0.05"], "Bader_charges_e": ["V +1.00"], "one_electron_levels_in_the_gap_eV": {"HSE06": ["0.39: up, filled, 67% on V, 17% on S, 16% on W", "0.85: up, filled, 70% on V, 16% on S, 14% on W", "2.20: up, empty, 36% on V, 33% on W, 31% on S"], "r²SCAN+rVV10 with spin–orbit coupling": ["0.43: filled", "0.74: filled", "1.21: empty", "1.48: empty", "1.61: empty", "1.66: empty"]}, "charge_correction_eV": 0.96, "nearest_atoms": ["V 0.00 0.00 3.14", "S 1.63 -0.89 1.60", "S -1.64 -0.89 1.60", "S 0.00 1.89 1.59", "W 0.00 0.03 0.04"]}, {"charge": 0, "method": "HSE06", "net_spin_μB": 5, "structure": "One V lies 1.34 Å beyond the sheet's outer plane of atoms, in line with a site of W along the normal, with 3 S at 2.31 Å and 1 W at 2.86 Å.", "largest_moments_μB": ["V 3.37", "W 0.27", "S 0.16", "S 0.16", "S 0.16", "W 0.10", "W 0.10"], "Bader_charges_e": ["V +0.91"], "one_electron_levels_in_the_gap_eV": {"HSE06": ["0.42 (×2): up, filled, 70% on V, 17% on S, 14% on W", "1.25: up, filled, 48% on V, 29% on S, 23% on W", "1.36 (×2): up, filled, 52% on V, 25% on W, 23% on S"], "r²SCAN+rVV10 with spin–orbit coupling": ["0.51 (×2): filled", "1.01 (×2): filled", "1.06: filled"]}, "nearest_atoms": ["V 0.00 0.00 2.94", "S 0.00 1.92 1.65", "S 1.66 -0.96 1.65", "S -1.66 -0.96 1.65", "W 0.00 0.00 0.08"], "next_states_found": [{"higher_by_eV": {"HSE06": 0.26}, "net_spin_μB": 3, "structure": "One V lies 1.48 Å beyond the sheet's outer plane of atoms, in line with a site of W along the normal, with 3 S at 2.39 (×2) and 2.42 Å and 1 W at 3.00 Å."}]}, {"charge": -1, "method": "HSE06", "net_spin_μB": 6, "structure": "One V lies 1.43 Å beyond the sheet's outer plane of atoms, in line with a site of W along the normal, with 3 S at 2.33 Å and 1 W at 2.98 Å.", "largest_moments_μB": ["V 3.64", "W 0.46", "S 0.18", "S 0.18", "S 0.18", "W 0.12", "W 0.12"], "Bader_charges_e": ["V +0.70"], "one_electron_levels_in_the_gap_eV": {"HSE06": ["0.59 (×2): up, filled, 72% on V, 16% on S, 13% on W", "1.00: up, filled, 67% on V, 20% on S, 13% on W", "1.86 (×2): up, filled, 37% on V, 33% on W, 30% on S", "2.21: up, filled, 38% on V, 31% on S, 30% on W"], "r²SCAN+rVV10 with spin–orbit coupling": ["0.74 (×2): filled", "1.11: filled", "1.32: filled", "1.35: filled", "1.66: filled"]}, "charge_correction_eV": 0.82, "nearest_atoms": ["V 0.00 0.00 3.03", "S 0.00 1.90 1.67", "S -1.64 -0.95 1.67", "S 1.64 -0.95 1.67", "W 0.00 0.00 0.05"]}], "lowest_neutral_shapes_of_the_search": [{"method": "r²SCAN+rVV10, roughly, in the small cell", "above_the_lowest_eV": 0.0, "net_spin_μB": 5, "structure": "One V lies 1.34 Å beyond the sheet's outer plane of atoms, in line with a site of W along the normal, with 3 S at 2.31 Å and 1 W at 2.87 Å."}, {"method": "r²SCAN+rVV10, roughly, in the small cell", "above_the_lowest_eV": 0.54, "net_spin_μB": 5, "structure": "One V lies 1.36 Å beyond the sheet's outer plane of atoms, in a hollow, with 3 S at 2.32 Å and 3 W at 3.44 Å."}, {"method": "r²SCAN+rVV10, roughly, in the small cell", "above_the_lowest_eV": 0.57, "net_spin_μB": 5, "structure": "One V lies 1.73 Å beyond the sheet's outer plane of atoms, in a hollow, with 3 S at 2.46 (×2) and 2.61 Å and 1 W at 3.67 Å."}], "run_times": ["r²SCAN+rVV10 single point in our DFT code (48 atoms): 13 s on 4 vCPUs (AMD EPYC).", "r²SCAN+rVV10 rough relaxations of the search, up to eight in turn, in our DFT code, 17 runs (49 atoms): 104 to 3,935 s each on 4 vCPUs (AMD EPYC 9755).", "relaxations with a learned potential, and not DFT (49 atoms): 3 s on one shared H100.", "relaxations with the learned potential PET-MAD, and not DFT (49 atoms): 181 s on 16 vCPUs (AMD EPYC).", "r²SCAN+rVV10 single point in our DFT code, 6 runs (108 to 109 atoms): 21 to 155 s each on 16 vCPUs (AMD EPYC, AMD EPYC 9755, Intel Xeon 6975P-C).", "r²SCAN+rVV10 relaxation in our DFT code, 15 runs (109 atoms): 123 to 266 s each on 16 vCPUs (AMD EPYC 9755, Intel Xeon 6975P-C).", "HSE06 single point in our DFT code (108 atoms): 15 s on one H200.", "HSE06 relaxation in our DFT code, 10 runs (109 atoms): 17 to 70 s each on one H100.", "r²SCAN+rVV10 search for a lower electronic state in our DFT code, 5 runs (109 atoms): 280 to 423 s each on 16 vCPUs (AMD EPYC 9755).", "HSE06 search for a lower electronic state in our DFT code, 5 runs (109 atoms): 37 to 55 s each on one H100.", "screened hybrid single point in our DFT code (108 atoms): 20 s on one H200.", "screened hybrid single point with a search for a lower electronic state in our DFT code, 4 runs (109 atoms): 80 to 103 s each on one H100.", "rev-vdW-DF2 single point in our DFT code (108 atoms): 19 s on 16 vCPUs (AMD EPYC).", "rev-vdW-DF2 relaxation with a search for a lower electronic state in our DFT code, 4 runs (109 atoms): 177 to 271 s each on 16 vCPUs (AMD EPYC 9755, Intel Xeon 6975P-C).", "r²SCAN+rVV10 spin–orbit single point in our DFT code (108 atoms): 9 s on one H200.", "r²SCAN+rVV10 spin–orbit single point with a search for a lower electronic state in our DFT code, 4 runs (109 atoms): 28 to 64 s each on one H100."]}